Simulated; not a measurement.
{"film": "amorphous In–Ga oxide (In:Ga = 1:5)", "defect": "one added O", "series": "Added O atoms in amorphous In–Ga oxide (In:Ga = 1:5), from site to site", "method": "Plane-wave PAW DFT in our DFT code, at the one k-point (¼, ¼, ¼) and at the film's own fixed lattice. r²SCAN found the structures, with the middle of a smooth cutoff at 330 eV in the searches and then at 540 eV. HSE06, DD-PBE0 and HISS are single points at those structures, at 510 eV. DD-PBE0 has 1/ε∞ = 0.298 of exact exchange, by the film's calculated ε∞, and HISS is a double range-separated hybrid. An even number of electrons was relaxed without spin, and then tested for a lower magnetic state in r²SCAN, but in the hybrids only at a peroxide's saddles with a narrow gap. \"HSE06, relaxed\" is no single point, but has each structure converged again in HSE06. At each charge DFT relaxed starting structures about the site. Where a first round of those gave a form of the wanted sort, with an even number of electrons, a learned potential proposed more. The lowest form of that sort was taken, which needn't be the lowest in the cell. Where hops were searched, it then settled, step by step, into any lower minimum that it reaches with its charge kept, either over less than 0.2 eV or, if that minimum is no hop away, by a way no higher than its lowest hop. The film wasn't annealed about it. At −2 the added O is an oxide ion like the rest, and is taken to be the one that is left over when all O are matched to the perfect film's sites by the least movement. At 0 two O are bonded, as a peroxide. The first starts lay within about 3.5 Å of the chosen O, and were followed wherever they relaxed to. The charge −1, which has one hole within 4.2 Å of the added O, was searched from their forms. A single hole counts as trapped if two atoms have at least 0.45 of its spin in r²SCAN, by Hirshfeld's moments. r²SCAN tends to spread a hole, and to distort the film too little about it. It may find none where a hybrid would, and the hybrids' single points may bind one too weakly. That, or a missed form, would make the correlation energy U too low. So a hole was also relaxed in HSE06 directly, with the metals pushed back from one O near the defect, and the spin set there. It began from r²SCAN's lowest minimum, or from the form with no hole, and r²SCAN's starts may include its result. In \"HSE06, relaxed\", levels and comparisons between sites take the lower of the two forms, unless that hole went over 4.2 Å away. Where it's over 0.1 eV the lower, those comparisons leave out the other methods' values that involve this charge, as a film's means always do. They leave out those values in every method where HSE06's hole didn't stay at the defect, and r²SCAN's lies over 0.2 eV above one that spread or went elsewhere. A formation energy has the Fermi level at the same method's conduction edge, counts O from ½O₂ at rest, and has Kumagai and Oba's correction for a charge's images. A level (q/q′) is the Fermi level at which those charges' lowest forms tie. Unless they say otherwise, levels are counted from the same method's conduction edge in the perfect cell, with its atoms at rest, so a positive one is in the band. The valence edge is that cell's highest filled level, and a level under it means that the holes would rather be in the band. Two charges' forms may lie at different places, and what is calculated from both then includes the energy of that move. The edges are from a 2×2×2 mesh through Γ. Electrons that spread over more than a quarter of the atoms are the band's, and give no value. Atoms' charges and spins, lengths and harmonic wavenumbers are r²SCAN's, the last with all but the defect's own atoms held. A free energy adds the ideal gases, those atoms' modes and an O₂'s spin states, less the chosen O's three modes for each O of the film that those atoms include or replace, and no other change in the film's vibrations or edges. To see whether the glass itself had relaxed, each of r²SCAN's forms was undone and relaxed, which can miss a gain. A form one hop away wasn't, and may include one. It's the end of a hop that was recorded, and others may end lower. In, Ga and Zn count as bonded to O, F or N within 2.65, 2.35 and 2.5 Å, and to Cl within 0.35 more. Two anions are bonded within 2.1 Å, or 2.3 with Cl. A metal's count of O leaves out an added O₂. Its bond to O is broken or made if it passes that length by 0.15 Å on both sides. Coordinates are in Å from the middle of the defect's anions, or from the O that has most of a lone hole, as are a form's distances to the chosen site and to other forms. The film's change leaves out any atom that is added or taken out, with its bonds.", "film's_making": "The film is modelled by 8 cubic, periodic and stoichiometric cells of 180 atoms, with no surface and no hydrogen of their own. A learned potential cooled each from a melt, at 10 K/ps from 1,900 to 700 K, at no pressure. r²SCAN relaxed the cells to zero pressure, though a cube keeps a shear stress of about 1 GPa, and aged them: it put a vacancy (neutral, and +2) or a proton at each O, or a hydride beside each metal atom, relaxed, undid that and relaxed again, and kept any form that was over 0.04 eV lower with no O–O or metal–metal bond. A wider search can still find lower ones. A sputtered or ALD film isn't made so, and its structure may differ.", "known_errors": "At 30 sites of ten such defects in three compositions, r²SCAN's search was repeated with up to twice the starts and other random shakes. Of their 55 forms, 51 kept their energy within 0.05 eV. The other four differed by 0.3 to 0.5 eV (20 to 35% of r²SCAN's mean gap), two each way, so a search can miss a lower form. In cells four times as large, relaxed again in r²SCAN at the lower cutoff and with no new search, 55 formation energies moved by 0.13 eV, and 39 levels by 0.12 (root mean squares; both about 9% of that gap). Those of charged added O, of two holes and of two trapped electrons moved by up to 0.5. At the same structures, 16 r²SCAN levels differed in VASP by 0.04 eV, and 47 formation energies by 0.08 (root mean squares; 3 and 6% of that gap). From each method's conduction edge, 27 two-electron levels of added O, and of N, F or Cl in an O's place, lay on average 0.60 eV higher in r²SCAN than in the RPA with G₀W₀'s edge, and 0.42 higher in HSE06 (20 and 14% of G₀W₀'s gap). DD-PBE0's and HISS's differed from the RPA's by 2 and 4% of it (root mean squares).", "lab_check": "No energy or level of this defect in an amorphous film was compared with a measurement, so those and their trends with composition are unchecked. We found no sound measured energy of a peroxide of In, Ga or Zn. In crystals, the enthalpies of making Li₂O₂, SrO₂ and BaO₂ from their metals' oxides and O₂ were compared with measured ones, at 298 K and with r²SCAN's harmonic modes. HSE06's were too high by 0.29 eV for each added O (a root mean square; 49% of their size), which misses our bar of 0.2 eV, DD-PBE0's by 49%, HISS's by 41% and r²SCAN's by 27%. HSE06's changes between metals were off by 17% of the measured changes, within our bar of 50%. HSE06's gap of amorphous InGaZnO₄ is 21% under measured ones, and DD-PBE0's and HISS's are 8 to 9% over.", "cell": {"atoms": "In12 Ga60 O108", "side_Å": 13.13, "film's_density_g/cm³": 5.5}, "site": "cell 6, site 101, an O that was chosen at random, apart from its cell's others", "cell's_gap_eV": {"r²SCAN": 1.68, "HSE06": 2.79, "DD-PBE0": 3.98, "HISS": 3.78, "HSE06, relaxed": 2.84}, "calculated_static_permittivity_in_the_correction": 11.8, "charges": [{"charge": "0", "starting_structures": "45", "it_is": "a peroxide ion", "bonds": ["O–O at 1.510 Å"], "its_anions": [{"atom": "O", "its_metals_(and_how_many_O_each_has)": "Ga at 1.94 Å (4 O), Ga at 1.95 Å (4 O)", "Bader_charge_e": -0.74}, {"atom": "O", "its_metals_(and_how_many_O_each_has)": "Ga at 1.94 Å (5 O)", "Bader_charge_e": -0.7}], "from_the_chosen_site_Å": 2.67, "film's_change": {"furthest_move": "O by 0.73 Å", "move_over_0.5_Å": "2 O and 1 In", "bonds_broken": "3 In–O", "bonds_made": "2 In–O and 2 Ga–O"}, "atoms_within_3.5_Å_xyz": "O -0.06 -0.29 0.69; O 0.06 0.29 -0.69; Ga 0.00 1.55 1.33; Ga 1.05 -1.78 0.12; Ga 1.88 0.88 -0.97; O 2.56 -0.68 -0.14; O 1.70 1.95 0.63; O -2.35 -0.86 -1.04; O -1.49 2.21 0.47; Ga -2.54 1.02 -0.65; O 0.56 -2.28 -1.57; O 1.37 0.60 -2.85; O -1.81 1.95 -2.20", "its_own_atoms'_wavenumbers_cm⁻¹": [839, 524, 503, 337, 284, 212], "formation_energy_eV": {"r²SCAN": 0.93, "HSE06": 1.17, "DD-PBE0": 1.15, "HISS": 1.17, "HSE06, relaxed": 1.16}, "to_add_for_a_free_energy_eV": {"against": "0.2 bar of O₂"}}, {"charge": "−1", "starting_structures": "9", "its_anions": [{"atom": "O", "its_metals_(and_how_many_O_each_has)": "Ga at 1.90 Å (5 O), Ga at 2.04 Å (5 O), Ga at 2.20 Å (5 O)", "Bader_charge_e": -1.08, "spin": 0.41}], "atoms_with_at_least_0.1_of_the_hole's_spin": [{"atom": "O", "its_metals_(and_how_many_O_each_has)": "Ga at 1.86 Å (5 O), Ga at 1.89 Å (5 O)", "Bader_charge_e": -0.98, "spin": 0.53, "is_the_defect's_own_atom": false}, {"atom": "O", "its_metals_(and_how_many_O_each_has)": "Ga at 1.90 Å (5 O), Ga at 2.04 Å (5 O), Ga at 2.20 Å (5 O)", "Bader_charge_e": -1.08, "spin": 0.41, "from_the_first_Å": 2.23, "is_the_defect's_own_atom": true}], "from_the_chosen_site_Å": 2.76, "film's_change": {"furthest_move": "In by 0.77 Å", "move_over_0.5_Å": "1 In and 1 O", "bonds_broken": "2 In–O", "bonds_made": "1 In–O and 1 Ga–O"}, "atoms_within_3.5_Å_xyz": "O 0.00 0.00 0.00; Ga 1.79 0.51 -0.38; Ga -0.10 0.95 1.80; Ga 0.73 -1.94 0.75; O -0.17 -0.93 2.02; O 1.65 1.55 1.25; O 1.32 0.17 -2.29; Ga -2.59 0.65 -0.08; O -1.61 1.85 1.07; O 2.43 -1.08 0.41; O -2.42 -1.23 -0.48; O 0.27 -2.61 -0.93; Ga -0.44 1.05 -2.68; O -1.86 1.57 -1.64; O -0.93 -0.74 -3.14", "formation_energy_eV": {"r²SCAN": 0.24, "HSE06": 0.41, "DD-PBE0": -0.08, "HISS": 0.12, "HSE06, relaxed": 0.36}, "of_which_the_images'_correction_in_r²SCAN_eV": 0.09, "the_hole_as_it_relaxed_in_HSE06_directly,_with_that_method's_lengths_and_spins": {"its_anions": [{"atom": "O", "its_metals_(and_how_many_O_each_has)": "Ga at 1.91 Å (5 O), Ga at 2.04 Å (5 O), Ga at 2.10 Å (5 O)", "spin": 0.4}], "atoms_with_at_least_0.1_of_the_hole's_spin": [{"atom": "O", "its_metals_(and_how_many_O_each_has)": "Ga at 1.87 Å (5 O), Ga at 1.88 Å (5 O)", "spin": 0.55, "is_the_defect's_own_atom": false}, {"atom": "O", "its_metals_(and_how_many_O_each_has)": "Ga at 1.91 Å (5 O), Ga at 2.04 Å (5 O), Ga at 2.10 Å (5 O)", "spin": 0.4, "from_the_first_Å": 2.21, "is_the_defect's_own_atom": true}], "from_the_chosen_site_Å": 2.7, "from_the_other_charges'_forms_Å": {"0": 0.6, "−2": 3.4}, "film's_change": {"furthest_move": "In by 0.84 Å", "move_over_0.5_Å": "1 In", "bonds_broken": "2 In–O", "bonds_made": "1 In–O and 1 Ga–O"}, "formation_energy_eV": {"HSE06, relaxed": 0.36}}}, {"charge": "−2", "starting_structures": "48", "it_is": "an oxide ion", "its_anions": [{"atom": "O", "its_metals_(and_how_many_O_each_has)": "Ga at 1.87 Å (5 O), Ga at 1.91 Å (4 O), Ga at 1.96 Å (5 O)", "Bader_charge_e": -1.33}], "from_the_chosen_site_Å": 5.2, "film's_change": {"furthest_move": "O by 1.22 Å", "move_over_0.5_Å": "4 O and 3 Ga", "bonds_broken": "6 Ga–O", "bonds_made": "1 In–O and 5 Ga–O"}, "atoms_within_3.5_Å_xyz": "O 0.00 0.00 0.00; Ga 0.98 1.57 -0.27; Ga -1.87 -0.25 -0.32; Ga 1.24 -1.39 -0.59; O 2.38 0.18 -0.68; O -1.65 0.52 -2.07; O 0.87 -2.44 0.97; O 0.12 -1.89 -2.04; O -2.46 0.39 1.30; O -0.29 2.78 0.28; Ga -0.35 -0.37 -3.03; O -2.37 -1.95 -0.51; In -1.62 2.27 1.84; O 2.43 2.16 0.95", "its_own_atoms'_wavenumbers_cm⁻¹": [654, 530, 308], "highest_filled_Kohn–Sham_level,_where_it's_over_the_valence_edge_and_lies_at_the_defect,_from_the_conduction_edge_eV": {"r²SCAN": -1.36, "HSE06": -2.47, "DD-PBE0": -3.66, "HISS": -3.46, "HSE06, relaxed": -2.53}, "formation_energy_eV": {"r²SCAN": -1.24, "HSE06": -1.34, "DD-PBE0": -2.31, "HISS": -2.03, "HSE06, relaxed": -1.41}, "of_which_the_images'_correction_in_r²SCAN_eV": 0.46, "to_add_for_a_free_energy_eV": {"against": "0.2 bar of O₂"}}], "between_the_charges'_forms_in_r²SCAN_Å": {"0 and −1": 0.6, "0 and −2": 3.3, "−1 and −2": 3.4}, "levels_from_the_conduction_edge_eV": {"(0/−2)": {"r²SCAN": -1.09, "HSE06": -1.26, "DD-PBE0": -1.73, "HISS": -1.6, "HSE06, relaxed": -1.28}, "(0/−1)": {"r²SCAN": -0.69, "HSE06": -0.76, "DD-PBE0": -1.23, "HISS": -1.05, "HSE06, relaxed": -0.79}, "(−1/−2)": {"r²SCAN": -1.49, "HSE06": -1.75, "DD-PBE0": -2.23, "HISS": -2.15, "HSE06, relaxed": -1.77}}, "those_levels_over_the_valence_edge_eV": {"(0/−2)": {"r²SCAN": 0.59, "HSE06": 1.54, "DD-PBE0": 2.25, "HISS": 2.18, "HSE06, relaxed": 1.56}, "(0/−1)": {"r²SCAN": 0.99, "HSE06": 2.03, "DD-PBE0": 2.75, "HISS": 2.73, "HSE06, relaxed": 2.05}, "(−1/−2)": {"r²SCAN": 0.19, "HSE06": 1.04, "DD-PBE0": 1.75, "HISS": 1.63, "HSE06, relaxed": 1.07}}, "correlation_energy_U,_the_second_electron's_level_less_the_first's_eV": {"r²SCAN": -0.79, "HSE06": -0.99, "DD-PBE0": -1.0, "HISS": -1.11, "HSE06, relaxed": -0.97}, "stablest_of_these_charges_at_the_conduction_edge,_before_any_hop": {"r²SCAN": "−2", "HSE06": "−2", "DD-PBE0": "−2", "HISS": "−2", "HSE06, relaxed": "−2"}, "those_methods_agree_on_it": true, "notes": ["At charge −2, the film doesn't go back once the defect is undone, but in r²SCAN stays 0.21 eV over where it began."], "note_on_the_runs": "A run of rough relaxations has up to four, with the time of all and the steps of the longest.", "run_times": ["rough r²SCAN relaxations of a search, in our DFT code, 40 runs (180 to 181 atoms): 87 to 2,354 s each on 4 vCPUs (AMD EPYC, Intel Xeon).", "relaxations with a learned potential, and not DFT, 2 runs (181 atoms): 6 to 7 s each on one shared H100.", "r²SCAN relaxation and single point, in our DFT code, 7 runs (180 to 181 atoms): 182 to 780 s each on 8 vCPUs (AMD EPYC, Intel Xeon).", "single points in HSE06, DD-PBE0, HISS, with the search for lower states, in our DFT code, 4 runs (180 to 181 atoms): 39 to 120 s each on one H100.", "HSE06 relaxation and single point, in our DFT code, 5 runs (180 to 181 atoms): 23 to 62 s each on one H100.", "r²SCAN force constants by finite differences, in our DFT code, 3 runs (180 to 181 atoms): 224 to 784 s each on 8 vCPUs (AMD EPYC, Intel Xeon).", "the molecule O₂ in each method, in our DFT code (2 atoms): 52 s on one H200.", "single points in r²SCAN, HSE06, DD-PBE0, HISS, with the search for lower states, in our DFT code (180 atoms): 153 s on one H100.", "single points in HSE06, with the search for lower states, in our DFT code (180 atoms): 43 s on one H100."]}